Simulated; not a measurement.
{"formula": "K2Ca(CO3)2", "space_group": "R-3m", "property": "relaxed structure and ground state", "method": {"name": "optB86b-vdW", "program": "VASP 6.6.1", "in_general": "The crystal is relaxed with density functional theory in VASP, a plane-wave PAW code, using optB86b-vdW, a nonlocal van der Waals functional, with spin. DFT starts from a learned potential's guess (PET-MAD or PET-OMat) where that lies near the starting structure, and from the starting structure too where the guess goes far. A few collinear magnetic orders are tried wherever a moment survives, and the relaxation keeps the starting symmetry unless such an order lowers it. All this is at 0 K, for perfectly ordered crystals, without zero-point energy, spin–orbit coupling or a Hubbard U. VASP gives the energies, forces and stresses, and our own optimiser moves the atoms and the cell, with the stress corrected for the finite cutoff."}, "values": {"volume_Å3_per_atom": 13.62, "density_g_per_cm3": 2.64, "formation_energy_eV_per_atom": -2.163, "band_gap_eV": 4.51, "least_direct_gap_eV": 4.51, "magnetic_order": "none"}, "structure": {"cell": {"a": 5.398, "c": 17.803}, "sites": [["K", "6c", 0, 0, 0.2101], ["Ca", "3a", 0, 0, 0], ["C", "6c", 0, 0, 0.4126], ["O", "18h", 0.1388, 0.8612, 0.5869]], "relaxed_in": "optB86b-vdW", "starting_structure": "a measured one from the Crystallography Open Database", "before_relaxation": {"space_group": "R-3m", "cell": {"a": 5.382, "c": 18.156}, "sites": [["K", "6c", 0, 0, 0.2093], ["Ca", "3a", 0, 0, 0], ["C", "6c", 0, 0, 0.4117], ["O", "18h", 0.1378, 0.8622, 0.5875]]}}, "measured": ["Measured at an unlisted temperature: a = 5.382 Å and c = 18.156 Å (Effenberger and Langhof, Acta Crystallographica C, 1984; COD 9016684). The relaxed volume is 1.4% smaller. In the measured cell, the relaxed fractional coordinates put every atom within 0.02 Å of its measured place."], "notes_on_the_results": {"notes": ["Relaxed K₂Ca(CO₃)₂: space group R-3m, 11 atoms in the primitive cell, 13.62 Å³ per atom, 2.64 g/cm³", "Neighbours: K has 9 O (6 at 2.82 and 3 at 2.95 Å), 4 C (3 at 3.21 and 1 at 3.61 Å) and 3 K at 3.48 Å [3 more C at 3.89 Å]. Ca has 6 O at 2.31 Å [CaO₆ octahedron, angles 86 to 94°]. C has 3 O at 1.30 Å and 4 K (3 at 3.21 and 1 at 3.61 Å). O has 1 C at 1.30 Å, 1 Ca at 2.31 Å and 3 K (2 at 2.82 and 1 at 2.95 Å). The shortest K–Ca distance is 3.74 Å.", "Formation energy: −2.163 eV per atom, from bcc K (space group Im-3m), fcc Ca (space group Fm-3m), graphite (space group P6_3/mmc) and O₂ molecules.", "Magnetism: no moments survive from a start with parallel spins.", "Band gap (optB86b-vdW): 4.51 eV, direct, at Γ."]}, "run_times": {"this_calculation": ["VASP, optB86b-vdW single point, 2 runs (11 atoms): 32 s (36 k-points, spin-polarised, light settings) and 56 s (196 k-points) on 16 vCPUs (AMD EPYC).", "The learned potential PET-OMat, finite-difference Hessian to precondition DFT's relaxation (11 atoms): 11 s on 4 vCPUs (AMD EPYC).", "VASP, optB86b-vdW relaxation (11 atoms, 36 k-points, 3 steps): 88 s on 16 vCPUs (AMD EPYC).", "VASP, optB86b-vdW single point with band energies (11 atoms, 108 k-points, bands at 73 k-points): 77 s on 16 vCPUs (AMD EPYC).", "Together these used 68 vCPU-minutes."]}}